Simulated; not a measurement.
{"formula": "PbIn2PaCl8", "space_group": "P2/m", "property": "magnetic ground state among collinear orders", "method": {"name": "r²SCAN+rVV10", "program": "dft", "known_error": "On compounds of Ce, Yb and the actinides in our tests, it told rightly whether a magnet has a net moment or is an antiferromagnet in 29 of 41, and gave moments to 30 of 43 that have no magnetic order. Its competing phases and elements may have used any of our builds. Put on one zero, their energies agreed within 0.13 meV per atom in nine of ten, but about one magnetic run in fifty ended in another state."}, "notes": ["The moments are spins alone, and a site's is that within a sphere whose radius is about 0.4 of its atom's shortest bond.", "The values with spin–orbit coupling rest on a further run, with no atom moved and the spins started along c. All the others leave it out.", "Few compounds of Pa have been made, so a missing competing phase is likelier than usual.", "A partly filled 5f shell has several states in r²SCAN, and a calculation can end in one that is up to 0.1 eV per atom above the lowest, with another gap and another ranking of the magnetic orders.", "The moments on protactinium are the spins alone, without the orbital moment, which opposes the spin and is usually as large or larger. The real moments on protactinium, and their order, may be quite different, or they may vanish.", "r²SCAN puts the filled 5f levels of protactinium too high and the empty ones too low, so the real gap may be much wider than r²SCAN's, as it was by 1.5 to 2 eV in our tests of three dioxides.", "The ground state's two gaps alone don't show whether spin–orbit coupling has inverted the bands.", "With spin–orbit coupling a gap in r²SCAN+rVV10 is usually too narrow, unless the bands are inverted, so it needn't be nearer the real one than the gap without."], "caution": "Some of these results are doubtful; see the notes after them.", "values": {"magnetic_order": "ferromagnetic", "kind_of_order_is_decided_in_this_method": false, "net_moment_μB_per_formula_unit": 1.0, "magnetisation_T": 0.031, "site_moments_μB": {"Pa": 0.92}, "with_spin_orbit": {"sizes_of_spin_moments_μB": {"Pa": 0.85}, "net_spin_moment_μB_per_formula_unit": 0.93}, "without_it_on_the_same_k_points": {"sizes_of_spin_moments_μB": {"Pa": 0.92}, "net_spin_moment_μB_per_formula_unit": 1.0}, "list_of_orders": [{"order": "spins opposed in none of the Pa–Pa pairs at 5.81 Å, all at 7.56 Å and all at 8.83 Å", "energy_meV_per_magnetic_atom": 0.0}, {"order": "spins opposed in none of the Pa–Pa pairs at 5.81 Å, all at 7.56 Å and none at 8.83 Å", "energy_meV_per_magnetic_atom": 0.0}, {"order": "spins opposed in none of the Pa–Pa pairs at 5.81 Å, none at 7.56 Å and all at 8.83 Å", "energy_meV_per_magnetic_atom": 0.0}, {"order": "parallel spins", "energy_meV_per_magnetic_atom": 0}, {"order": "spins opposed in all of the Pa–Pa pairs at 5.81 Å, none at 7.56 Å and all at 8.83 Å", "energy_meV_per_magnetic_atom": 0.2}]}, "structure": {"cell": {"a": 7.555, "b": 8.832, "c": 5.81, "beta": 102.01}, "sites": [["Pb", "1a", 0, 0, 0], ["In", "2l", 0.5, 0.2411, 0.5], ["Pa", "1b", 0, 0.5, 0], ["Cl", "2m", 0.2292, 0, 0.4547], ["Cl", "2n", 0.199, 0.5, 0.4239], ["Cl", "4o", 0.2195, 0.2711, 0.9301]], "relaxed_in": "r²SCAN+rVV10", "starting_structure": "a calculated one from the Alexandria database"}, "ground_state": {"method": "r²SCAN+rVV10", "program": "dft", "energy_above_hull_meV_per_atom": 68}, "notes_on_the_results": {"notes": ["By their coarse meshes of k-points, the list's energies can be several meV off.", "The lowest orders that were compared lie within 1 meV per magnetic atom of each other, so in this method the crystal would order only below about 10 K, if at all, unless other pairs of spins couple more strongly.", "The crystal's relaxation moved far from the starting structure.", "The magnetic order is undecided, since the lowest states are too close to rank with confidence. One of them has opposed spins and no net moment, and the values are for another.", "This is the lowest state found from 13 collinear starts. The list's distances and energies, per Pa, are from rougher runs with fewer k-points, on the structure relaxed from parallel spins. With the full k-points, and relaxed only where that promised a gain, the best other state lies within 0.1 meV per Pa of it. The list leaves out further states, from +0.3 up."]}}